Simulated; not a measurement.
{"formula": "NiGaCrO4", "space_group": "P4_122", "property": "magnetic ground state among collinear orders", "method": {"name": "r²SCAN+U (U = 2.4 eV on Ni and 1 eV on Cr)", "program": "dft", "known_error": "On oxides and halides with a U in our tests, it told rightly whether a magnet has a net moment or is an antiferromagnet in 158 of 184, missed measured ordered moments by 0.3 μB on average, and gave an order to 10 of 11 that really have none. Its competing phases and elements may have used one too. Put on one zero, their energies agreed within 0.13 meV per atom in nine of ten, but about one magnetic run in fifty ended in another state."}, "notes": ["The moments are spins alone, and a site's is that within a sphere whose radius is about 0.4 of its atom's shortest bond.", "A label such as O1 counts that element's sites, in the structure's order.", "In our tests on oxides, the gap in r²SCAN with a U missed measured ones by 0.5 eV on average, and was about as often too wide as too narrow."], "caution": "Some of these results are doubtful; see the notes after them.", "structure": {"cell": {"a": 5.854, "c": 8.258}, "sites": [["Ni", "4a", 0, 0.247, 0], ["Ga", "4c", 0.2503, 0.2503, 0.375], ["Cr", "4b", 0.5, 0.2481, 0], ["O", "8d", 0.0121, 0.2583, 0.7508], ["O", "8d", 0.2579, 0.4904, 0.9912]], "relaxed_in": "r²SCAN+U (U = 2.4 eV on Ni and 1 eV on Cr)", "starting_structure": "a calculated one from the Open Quantum Materials Database"}, "values": {"magnetic_order": "antiferromagnetic", "kind_of_order_is_decided_in_this_method": true, "net_moment_μB_per_formula_unit": 0.0, "site_moments_μB": {"Ni": [1.69, -1.69], "Cr": [2.43, -2.43], "O1": [0.08, -0.08], "O2": [0.04, -0.04]}, "list_of_orders": [{"order": "the ground state's order (spins opposed in none of the Ni–Ni pairs at 2.90 Å, half of the Cr–Ni pairs at 2.93 Å, all of the Cr–Cr pairs at 5.04 Å, none of the Ni–Ni pairs at 5.04 Å, none of the Cr–Cr pairs at 5.05 Å and all of the Ni–Ni pairs at 5.09 Å)", "energy_meV_per_magnetic_atom": -6.4}, {"order": "spins opposed in none of the Ni–Ni pairs at 2.90 Å, half of the Cr–Ni pairs at 2.93 Å, none of the Cr–Cr pairs at 5.04 Å, none of the Ni–Ni pairs at 5.04 Å, all of the Cr–Cr pairs at 5.05 Å and none of the Ni–Ni pairs at 5.09 Å", "energy_meV_per_magnetic_atom": -4.6}, {"order": "spins opposed in all of the Ni–Ni pairs at 2.90 Å, half of the Cr–Ni pairs at 2.93 Å, all of the Cr–Cr pairs at 5.04 Å, none of the Ni–Ni pairs at 5.04 Å, none of the Cr–Cr pairs at 5.05 Å and 1/3 of the Ni–Ni pairs at 5.09 Å", "energy_meV_per_magnetic_atom": -4.0}, {"order": "parallel spins", "energy_meV_per_magnetic_atom": 0}, {"order": "Cr opposed to Ni (spins opposed in none of the Ni–Ni pairs at 2.90 Å, all of the Cr–Ni pairs at 2.93 Å, none of the Cr–Cr pairs at 5.04 Å, none of the Ni–Ni pairs at 5.04 Å, none of the Cr–Cr pairs at 5.05 Å and none of the Ni–Ni pairs at 5.09 Å)", "energy_meV_per_magnetic_atom": 2.1}]}, "ground_state": {"method": "r²SCAN+U", "program": "dft", "energy_above_hull_meV_per_atom": 0}, "notes_on_the_results": {"notes": ["By their coarse meshes of k-points, the list's energies can be several meV off.", "Spins are parallel out to 2.91 Å, and opposed in half of the Cr–Ni pairs at 2.93 Å and in all of the Cr–Cr pairs at 2.93 Å.", "This is the lowest state found from 38 collinear starts. The list's distances and energies, per Ni or Cr atom, are from rougher runs with fewer k-points, on the structure relaxed from parallel spins. With the two compared states relaxed and with the full k-points, this state lies 7.6 meV per Ni or Cr atom below parallel spins. The list leaves out further states, from −4.0 up."]}}